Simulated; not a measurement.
{"material": "monolayer α-In₂Se₃ (octahedral In down) on Ru(10-10)", "family": "contacts to monolayer semiconductors", "design": {"channel": "octa-down-In2Se3", "contact": "Ru", "face": "(10-10)"}, "system": "monolayer α-In₂Se₃ (octahedral In down) on Ru(10-10)", "channel": "α-In₂Se₃ (octahedral In down)", "contact": "Ru", "contact_structure": "hcp", "contact_face": "(10-10)", "method": "One unstrained sheet on a slab of the contact, relaxed in r²SCAN+rVV10 by our DFT code, with 0.1 eV of Gaussian smearing, from a structure that the learned potential PET-MAD had chosen and relaxed. The free sheet's HSE06 band edges, with spin–orbit shifts from r²SCAN in VASP, are placed by the electrostatic potential at the sheet's innermost atoms. The values are the cells' weighted mean.", "check_against_measurements": {"summary": "Against published spectra of 18 monolayers on clean conductors (such as those of Bruix et al.), hole barriers were 0.20 eV off (root mean square, and 0.64 at worst), and the change from one channel to another 0.13 eV off, while three monolayer transistors' electron barriers (Xing et al. and Liu et al.) were 0.16 to 0.63 eV under the calculated ones. The change from one contact to another is much less sure: in those spectra it was 0.23 eV off, no better than predicting no change (0.20), and in devices, mostly of thicker flakes that were calculated as one sheet, it was 0.34 eV off against 0.42, a gain that rests on one laboratory's series, with only 5 of 14 large calculated changes measured at half their size or more. One more measured contact gave no result, as its relaxation didn't settle. A later comparison, with one spectrum each of MoSSe, WSSe, PtTe₂, phosphorene, arsenene and PbI₂ (such as that of Sakano et al.), was worse: their hole barriers were 0.38 eV off (0.73 for phosphorene), and a change of channel 0.41 eV, against 0.73 for predicting none. Beyond those, only the dichalcogenides of Mo and W, PtSe₂, InSe and GaSe were compared. The other properties, the metallic compounds and most of the other contacts weren't.", "properties": {"electron barrier": {"bar": "missed, with an error of 0.23 eV in a change of contact in spectra, against 0.20 for predicting no change, though it met the bar in devices and, over all the spectra, for a change of channel", "least_change_taken_as_resolved": "0.45 eV"}, "hole barrier": {"bar": "missed, with an error of 0.23 eV in a change of contact in spectra, against 0.20 for predicting no change, though it met the bar in devices and, over all the spectra, for a change of channel", "least_change_taken_as_resolved": "0.45 eV"}}, "failed": {"a barrier's change between two contacts, against spectra": "an error in a change of 0.23 eV, against a bar of 0.40 and 0.20 for predicting no change, though it beat that against devices"}}, "limits": "This is an ideal, clean and static contact to an undoped sheet, unlike a metal that is evaporated straight onto one. The free sheet's edges are moved rigidly, which leaves out the contact's screening of the gap and the mixing of their states. Barriers read from transistors can be far lower. Only pure Fe, Co and Ni have spin, and no charge density wave is looked for. The sheet can shift one thin slab's work function by up to about 0.3 eV.", "notes": ["a spacing that is marked as unreliable counted the atoms within 0.9 Å of the sheet's lowest, and the one beside it is of its whole lowest plane", "its edges are moved with the potential at its middle, so once carriers enter a band that lies on one side, the barriers can be off by about 0.3 eV"], "caution": "Some of these results are doubtful; see the notes after them.", "definitions": "The electron barrier is the sheet's conduction edge less the Fermi level, and the hole barrier the Fermi level less its valence edge. The spacing is between the two facing planes of atoms. The work of separation parts the two without letting either relax.", "free_sheet": {"structure": "α", "lattice_A": [4.028, 4.028], "ionisation_energy_eV": 6.893, "electron_affinity_eV": 5.355}, "values": {"electron_barrier_eV": -0.03, "hole_barrier_eV": 1.568, "work_function_of_slab_underside_eV": 4.847, "vacuum_level_change_on_adding_sheet_eV": -0.375, "rigid_work_of_separation_J_per_m2": 3.775, "spacing_between_outer_planes_A": 1.828}, "cells": [{"contact_thickness": "8 planes", "contact_strains": [0.0268, -0.0236], "area_A2": 126.45, "weight": 0.5, "values": {"electron_barrier_eV": -0.026, "hole_barrier_eV": 1.564, "work_function_of_slab_underside_eV": 4.854, "vacuum_level_change_on_adding_sheet_eV": -0.373, "rigid_work_of_separation_J_per_m2": 3.825, "spacing_between_outer_planes_A": 1.813}, "largest_force_eV_per_A": 0.011, "structure_from_learned_potential": {"cell_A": [[0.0, 6.976, 0.0], [-18.125, -3.488, 0.0], [0.0, 0.0, 31.391]], "symbols": ["Se", "In", "Se", "In", "Se", "Se", "In", "Se", "In", "Se", "Se", "In", "Se", "In", "Se", "Se", "In", "Se", "In", "Se", "Se", "In", "Se", "In", "Se", "Se", "In", "Se", "In", "Se", "Se", "In", "Se", "In", "Se", "Se", "In", "Se", "In", "Se", "Se", "In", "Se", "In", "Se", "Ru", "Ru", "Ru", "Ru", "Ru", "Ru", "Ru", "Ru", "Ru", "Ru", "Ru", "Ru", "Ru", "Ru", "Ru", "Ru", "Ru", "Ru", "Ru", "Ru", "Ru", "Ru", "Ru", "Ru", "Ru", "Ru", "Ru", "Ru", "Ru", "Ru", "Ru", "Ru", "Ru", "Ru", "Ru", "Ru", "Ru", "Ru", "Ru", "Ru", "Ru", "Ru", "Ru", "Ru", "Ru", "Ru", "Ru", "Ru", "Ru", "Ru", "Ru", "Ru", "Ru", "Ru", "Ru", "Ru", "Ru", "Ru", "Ru", "Ru", "Ru", "Ru", "Ru", "Ru", "Ru", "Ru", "Ru", "Ru", "Ru", "Ru", "Ru", "Ru", "Ru", "Ru", "Ru", "Ru", "Ru", "Ru", "Ru", "Ru", "Ru", "Ru", "Ru", "Ru", "Ru", "Ru", "Ru", "Ru"], "positions_A": [[-23.884, 1.217, 24.391], [-23.714, 3.566, 23.237], [-24.44, 2.812, 20.879], [-22.592, 1.594, 19.024], [-23.185, -0.236, 16.013], [-19.551, 1.276, 23.956], [-19.805, 3.579, 22.666], [-20.307, 3.258, 20.172], [-18.282, 2.266, 18.573], [-19.615, 0.783, 16.238], [-21.562, 4.607, 24.35], [-21.814, 7.052, 23.358], [-22.629, 6.385, 21.016], [-20.738, 5.741, 18.567], [-21.404, 4.111, 15.999], [-15.578, 1.251, 23.57], [-15.596, 3.636, 22.474], [-16.05, 3.533, 19.943], [-14.112, 2.405, 18.32], [-16.185, 1.196, 17.015], [-17.641, 4.756, 23.677], [-17.71, 7.1, 22.48], [-18.239, 6.858, 19.994], [-16.277, 5.76, 18.263], [-18.261, 4.482, 16.855], [-11.386, 1.26, 23.3], [-11.404, 3.679, 22.317], [-11.908, 3.563, 19.786], [-9.892, 2.296, 18.389], [-12.021, 1.325, 16.951], [-13.492, 4.784, 23.535], [-13.511, 7.135, 22.334], [-14.046, 6.987, 19.844], [-11.966, 5.935, 18.344], [-13.988, 4.816, 16.779], [-7.668, 1.634, 23.521], [-6.986, 3.781, 21.901], [-7.668, 3.339, 19.263], [-5.976, 1.194, 18.53], [-8.508, 1.038, 16.115], [-9.27, 4.805, 23.18], [-9.223, 7.132, 22.009], [-9.667, 6.832, 19.478], [-6.693, 5.638, 16.566], [-10.174, 4.491, 16.249], [0.085, 0.037, 14.611], [-1.535, 2.194, 14.797], [-4.97, -0.351, 14.585], [-3.318, 4.444, 14.648], [-6.634, 1.876, 14.665], [-9.878, -0.586, 14.666], [-8.255, 4.19, 14.69], [-11.632, 1.54, 14.61], [-14.805, -0.971, 14.607], [-13.246, 3.813, 14.603], [-16.406, 1.271, 14.639], [-0.783, 4.591, 13.9], [-2.419, -0.174, 13.86], [-5.801, 4.281, 13.864], [-4.094, 2.041, 13.92], [-7.416, -0.484, 13.832], [-10.752, 3.982, 13.905], [-9.11, 1.795, 13.854], [-12.357, -0.783, 13.854], [-15.656, 3.636, 13.861], [-14.018, 1.428, 13.864], [-17.259, -1.107, 13.875], [-17.301, 2.378, 12.344], [-0.824, 1.11, 12.344], [-4.119, 5.549, 12.344], [-2.472, 3.33, 12.344], [-5.767, 0.793, 12.344], [-9.063, 5.232, 12.344], [-7.415, 3.012, 12.344], [-10.71, 0.476, 12.344], [-14.006, -2.061, 12.344], [-12.358, 2.695, 12.344], [-15.654, 0.159, 12.344], [-18.125, 0.0, 11.581], [-1.648, 5.708, 11.581], [-4.943, 3.171, 11.581], [-3.296, 0.951, 11.581], [-6.591, 5.391, 11.581], [-9.886, 2.854, 11.581], [-8.239, 0.634, 11.581], [-11.534, -1.903, 11.581], [-14.83, 2.537, 11.581], [-13.182, 0.317, 11.581], [-16.478, -2.22, 11.581], [-16.478, 1.268, 9.984], [-18.125, 3.488, 9.984], [-3.296, 4.44, 9.984], [-1.648, 2.22, 9.984], [-4.943, -0.317, 9.984], [-8.239, 4.122, 9.984], [-6.591, 1.903, 9.984], [-9.886, -0.634, 9.984], [-13.182, 3.805, 9.984], [-11.534, 1.586, 9.984], [-14.83, -0.951, 9.984], [-17.301, -1.11, 9.208], [-0.824, 4.598, 9.208], [-4.119, 2.061, 9.208], [-2.472, -0.159, 9.208], [-5.767, 4.281, 9.208], [-9.063, 1.744, 9.208], [-7.415, -0.476, 9.208], [-10.71, 3.964, 9.208], [-14.006, 1.427, 9.208], [-12.358, -0.793, 9.208], [-15.654, 3.647, 9.208], [-15.654, 0.159, 7.673], [-17.301, 2.378, 7.673], [-2.472, 3.33, 7.673], [-0.824, 1.11, 7.673], [-4.119, 5.549, 7.673], [-7.415, 3.012, 7.673], [-5.767, 0.793, 7.673], [-9.063, 5.232, 7.673], [-12.358, 2.695, 7.673], [-10.71, 0.476, 7.673], [-14.006, -2.061, 7.673], [-16.478, -2.22, 7.0], [-18.125, 0.0, 7.0], [-3.296, 0.951, 7.0], [-1.648, 5.708, 7.0], [-4.943, 3.171, 7.0], [-8.239, 0.634, 7.0], [-6.591, 5.391, 7.0], [-9.886, 2.854, 7.0], [-13.182, 0.317, 7.0], [-11.534, -1.903, 7.0], [-14.83, 2.537, 7.0]]}, "structure_after_dft": {"cell_A": [[0.0, 6.976, 0.0], [-18.125, -3.488, 0.0], [0.0, 0.0, 31.391]], "symbols": ["Se", "In", "Se", "In", "Se", "Se", "In", "Se", "In", "Se", "Se", "In", "Se", "In", "Se", "Se", "In", "Se", "In", "Se", "Se", "In", "Se", "In", "Se", "Se", "In", "Se", "In", "Se", "Se", "In", "Se", "In", "Se", "Se", "In", "Se", "In", "Se", "Se", "In", "Se", "In", "Se", "Ru", "Ru", "Ru", "Ru", "Ru", "Ru", "Ru", "Ru", "Ru", "Ru", "Ru", "Ru", "Ru", "Ru", "Ru", "Ru", "Ru", "Ru", "Ru", "Ru", "Ru", "Ru", "Ru", "Ru", "Ru", "Ru", "Ru", "Ru", "Ru", "Ru", "Ru", "Ru", "Ru", "Ru", "Ru", "Ru", "Ru", "Ru", "Ru", "Ru", "Ru", "Ru", "Ru", "Ru", "Ru", "Ru", "Ru", "Ru", "Ru", "Ru", "Ru", "Ru", "Ru", "Ru", "Ru", "Ru", "Ru", "Ru", "Ru", "Ru", "Ru", "Ru", "Ru", "Ru", "Ru", "Ru", "Ru", "Ru", "Ru", "Ru", "Ru", "Ru", "Ru", "Ru", "Ru", "Ru", "Ru", "Ru", "Ru", "Ru", "Ru", "Ru", "Ru", "Ru", "Ru", "Ru", "Ru", "Ru"], "positions_A": [[-23.846, 1.246, 24.272], [-23.662, 3.595, 23.085], [-24.46, 2.799, 20.779], [-22.51, 1.638, 18.944], [-23.211, -0.218, 16.031], [-19.518, 1.251, 23.923], [-19.753, 3.583, 22.672], [-20.347, 3.248, 20.211], [-18.26, 2.287, 18.616], [-19.639, 0.766, 16.24], [-21.568, 4.628, 24.291], [-21.765, 7.071, 23.26], [-22.638, 6.402, 20.95], [-20.715, 5.74, 18.655], [-21.353, 4.075, 16.034], [-15.569, 1.21, 23.578], [-15.579, 3.592, 22.461], [-16.071, 3.539, 19.948], [-14.12, 2.438, 18.31], [-16.175, 1.236, 16.99], [-17.603, 4.736, 23.698], [-17.673, 7.056, 22.447], [-18.231, 6.826, 19.973], [-16.25, 5.779, 18.204], [-18.264, 4.48, 16.839], [-11.379, 1.226, 23.257], [-11.413, 3.655, 22.288], [-11.915, 3.557, 19.765], [-9.904, 2.256, 18.396], [-12.027, 1.344, 16.942], [-13.48, 4.762, 23.525], [-13.522, 7.102, 22.307], [-14.053, 7.002, 19.817], [-11.975, 5.957, 18.346], [-13.944, 4.855, 16.726], [-7.644, 1.626, 23.458], [-7.002, 3.778, 21.844], [-7.688, 3.328, 19.235], [-5.925, 1.219, 18.502], [-8.534, 1.088, 16.134], [-9.273, 4.787, 23.152], [-9.209, 7.11, 21.972], [-9.646, 6.783, 19.451], [-6.702, 5.661, 16.538], [-10.185, 4.498, 16.257], [0.078, 0.019, 14.629], [-1.536, 2.19, 14.807], [-4.95, -0.328, 14.607], [-3.335, 4.449, 14.649], [-6.632, 1.862, 14.659], [-9.86, -0.582, 14.688], [-8.264, 4.177, 14.692], [-11.628, 1.555, 14.616], [-14.814, -0.979, 14.605], [-13.252, 3.815, 14.599], [-16.428, 1.248, 14.629], [-0.814, 4.6, 13.918], [-2.439, -0.163, 13.865], [-5.795, 4.288, 13.876], [-4.105, 2.044, 13.935], [-7.4, -0.511, 13.846], [-10.731, 3.987, 13.915], [-9.105, 1.786, 13.86], [-12.345, -0.784, 13.867], [-15.663, 3.637, 13.87], [-14.016, 1.44, 13.872], [-17.276, -1.1, 13.881], [-17.301, 2.378, 12.353], [-0.824, 1.11, 12.353], [-4.119, 5.549, 12.353], [-2.472, 3.33, 12.353], [-5.767, 0.793, 12.353], [-9.063, 5.232, 12.353], [-7.415, 3.012, 12.353], [-10.71, 0.476, 12.353], [-14.006, -2.061, 12.353], [-12.358, 2.695, 12.353], [-15.654, 0.159, 12.353], [-18.125, 0.0, 11.598], [-1.648, 5.708, 11.598], [-4.943, 3.171, 11.598], [-3.296, 0.951, 11.598], [-6.591, 5.391, 11.598], [-9.886, 2.854, 11.598], [-8.239, 0.634, 11.598], [-11.534, -1.903, 11.598], [-14.83, 2.537, 11.598], [-13.182, 0.317, 11.598], [-16.478, -2.22, 11.598], [-16.478, 1.268, 9.998], [-18.125, 3.488, 9.998], [-3.296, 4.44, 9.998], [-1.648, 2.22, 9.998], [-4.943, -0.317, 9.998], [-8.239, 4.122, 9.998], [-6.591, 1.903, 9.998], [-9.886, -0.634, 9.998], [-13.182, 3.805, 9.998], [-11.534, 1.586, 9.998], [-14.83, -0.951, 9.998], [-17.301, -1.11, 9.227], [-0.824, 4.598, 9.227], [-4.119, 2.061, 9.227], [-2.472, -0.159, 9.227], [-5.767, 4.281, 9.227], [-9.063, 1.744, 9.227], [-7.415, -0.476, 9.227], [-10.71, 3.964, 9.227], [-14.006, 1.427, 9.227], [-12.358, -0.793, 9.227], [-15.654, 3.647, 9.227], [-15.654, 0.159, 7.69], [-17.301, 2.378, 7.69], [-2.472, 3.33, 7.69], [-0.824, 1.11, 7.69], [-4.119, 5.549, 7.69], [-7.415, 3.012, 7.69], [-5.767, 0.793, 7.69], [-9.063, 5.232, 7.69], [-12.358, 2.695, 7.69], [-10.71, 0.476, 7.69], [-14.006, -2.061, 7.69], [-16.478, -2.22, 6.994], [-18.125, 0.0, 6.994], [-3.296, 0.951, 6.994], [-1.648, 5.708, 6.994], [-4.943, 3.171, 6.994], [-8.239, 0.634, 6.994], [-6.591, 5.391, 6.994], [-9.886, 2.854, 6.994], [-13.182, 0.317, 6.994], [-11.534, -1.903, 6.994], [-14.83, 2.537, 6.994]]}}, {"contact_thickness": "10 planes", "contact_strains": [0.0268, -0.0236], "area_A2": 126.45, "weight": 0.5, "values": {"electron_barrier_eV": -0.034, "hole_barrier_eV": 1.572, "work_function_of_slab_underside_eV": 4.841, "vacuum_level_change_on_adding_sheet_eV": -0.377, "rigid_work_of_separation_J_per_m2": 3.724, "spacing_between_outer_planes_A": 1.842}, "largest_force_eV_per_A": 0.021, "structure_from_learned_potential": {"cell_A": [[0.0, 6.976, 0.0], [-18.125, -3.488, 0.0], [0.0, 0.0, 33.741]], "symbols": ["Se", "In", "Se", "In", "Se", "Se", "In", "Se", "In", "Se", "Se", "In", "Se", "In", "Se", "Se", "In", "Se", "In", "Se", "Se", "In", "Se", "In", "Se", "Se", "In", "Se", "In", "Se", "Se", "In", "Se", "In", "Se", "Se", "In", "Se", "In", "Se", "Se", "In", "Se", "In", "Se", "Ru", "Ru", "Ru", "Ru", "Ru", "Ru", "Ru", "Ru", "Ru", "Ru", "Ru", "Ru", "Ru", "Ru", "Ru", "Ru", "Ru", "Ru", "Ru", "Ru", "Ru", "Ru", "Ru", "Ru", "Ru", "Ru", "Ru", "Ru", "Ru", "Ru", "Ru", "Ru", "Ru", "Ru", "Ru", "Ru", "Ru", "Ru", "Ru", "Ru", "Ru", "Ru", "Ru", "Ru", "Ru", "Ru", "Ru", "Ru", "Ru", "Ru", "Ru", "Ru", "Ru", "Ru", "Ru", "Ru", "Ru", "Ru", "Ru", "Ru", "Ru", "Ru", "Ru", "Ru", "Ru", "Ru", "Ru", "Ru", "Ru", "Ru", "Ru", "Ru", "Ru", "Ru", "Ru", "Ru", "Ru", "Ru", "Ru", "Ru", "Ru", "Ru", "Ru", "Ru", "Ru", "Ru", "Ru", "Ru", "Ru", "Ru", "Ru", "Ru", "Ru", "Ru", "Ru", "Ru", "Ru", "Ru", "Ru", "Ru", "Ru", "Ru", "Ru", "Ru", "Ru", "Ru", "Ru", "Ru", "Ru", "Ru"], "positions_A": [[-23.902, 1.219, 26.741], [-23.734, 3.569, 25.591], [-24.45, 2.819, 23.228], [-22.612, 1.593, 21.375], [-23.189, -0.238, 18.359], [-19.572, 1.279, 26.288], [-19.827, 3.581, 25.0], [-20.332, 3.259, 22.508], [-18.312, 2.266, 20.901], [-19.621, 0.789, 18.58], [-21.578, 4.609, 26.691], [-21.836, 7.055, 25.703], [-22.642, 6.386, 23.36], [-20.764, 5.739, 20.917], [-21.4, 4.102, 18.349], [-15.604, 1.251, 25.906], [-15.618, 3.637, 24.812], [-16.064, 3.532, 22.281], [-14.121, 2.4, 20.669], [-16.195, 1.2, 19.357], [-17.664, 4.758, 26.012], [-17.733, 7.101, 24.815], [-18.247, 6.859, 22.328], [-16.286, 5.765, 20.61], [-18.269, 4.496, 19.194], [-11.415, 1.264, 25.646], [-11.424, 3.68, 24.654], [-11.92, 3.571, 22.122], [-9.898, 2.288, 20.735], [-12.024, 1.33, 19.293], [-13.514, 4.784, 25.872], [-13.536, 7.134, 24.677], [-14.053, 6.992, 22.182], [-11.975, 5.936, 20.672], [-14.004, 4.818, 19.12], [-7.688, 1.64, 25.872], [-7.006, 3.781, 24.243], [-7.683, 3.346, 21.606], [-5.99, 1.194, 20.868], [-8.509, 1.041, 18.458], [-9.292, 4.809, 25.524], [-9.248, 7.141, 24.36], [-9.677, 6.827, 21.827], [-6.695, 5.638, 18.908], [-10.178, 4.489, 18.588], [0.084, 0.035, 16.955], [-1.533, 2.192, 17.151], [-4.969, -0.348, 16.93], [-3.322, 4.445, 16.992], [-6.633, 1.878, 17.007], [-9.877, -0.584, 17.009], [-8.257, 4.191, 17.03], [-11.63, 1.542, 16.954], [-14.805, -0.971, 16.947], [-13.248, 3.814, 16.948], [-16.407, 1.27, 16.98], [-0.784, 4.59, 16.243], [-2.419, -0.172, 16.204], [-5.803, 4.284, 16.208], [-4.092, 2.041, 16.262], [-7.415, -0.482, 16.174], [-10.756, 3.983, 16.246], [-9.111, 1.795, 16.196], [-12.359, -0.783, 16.196], [-15.655, 3.635, 16.203], [-14.018, 1.428, 16.206], [-17.261, -1.108, 16.218], [-17.301, 2.378, 14.688], [-0.824, 1.11, 14.688], [-4.119, 5.549, 14.688], [-2.472, 3.33, 14.688], [-5.767, 0.793, 14.688], [-9.063, 5.232, 14.688], [-7.415, 3.012, 14.688], [-10.71, 0.476, 14.688], [-14.006, -2.061, 14.688], [-12.358, 2.695, 14.688], [-15.654, 0.159, 14.688], [-18.125, 0.0, 13.92], [-1.648, 5.708, 13.92], [-4.943, 3.171, 13.92], [-3.296, 0.951, 13.92], [-6.591, 5.391, 13.92], [-9.886, 2.854, 13.92], [-8.239, 0.634, 13.92], [-11.534, -1.903, 13.92], [-14.83, 2.537, 13.92], [-13.182, 0.317, 13.92], [-16.478, -2.22, 13.92], [-16.478, 1.268, 12.337], [-18.125, 3.488, 12.337], [-3.296, 4.44, 12.337], [-1.648, 2.22, 12.337], [-4.943, -0.317, 12.337], [-8.239, 4.122, 12.337], [-6.591, 1.903, 12.337], [-9.886, -0.634, 12.337], [-13.182, 3.805, 12.337], [-11.534, 1.586, 12.337], [-14.83, -0.951, 12.337], [-17.301, -1.11, 11.57], [-0.824, 4.598, 11.57], [-4.119, 2.061, 11.57], [-2.472, -0.159, 11.57], [-5.767, 4.281, 11.57], [-9.063, 1.744, 11.57], [-7.415, -0.476, 11.57], [-10.71, 3.964, 11.57], [-14.006, 1.427, 11.57], [-12.358, -0.793, 11.57], [-15.654, 3.647, 11.57], [-15.654, 0.159, 9.982], [-17.301, 2.378, 9.982], [-2.472, 3.33, 9.982], [-0.824, 1.11, 9.982], [-4.119, 5.549, 9.982], [-7.415, 3.012, 9.982], [-5.767, 0.793, 9.982], [-9.063, 5.232, 9.982], [-12.358, 2.695, 9.982], [-10.71, 0.476, 9.982], [-14.006, -2.061, 9.982], [-16.478, -2.22, 9.21], [-18.125, 0.0, 9.21], [-3.296, 0.951, 9.21], [-1.648, 5.708, 9.21], [-4.943, 3.171, 9.21], [-8.239, 0.634, 9.21], [-6.591, 5.391, 9.21], [-9.886, 2.854, 9.21], [-13.182, 0.317, 9.21], [-11.534, -1.903, 9.21], [-14.83, 2.537, 9.21], [-14.83, -0.951, 7.673], [-16.478, 1.268, 7.673], [-1.648, 2.22, 7.673], [-18.125, 3.488, 7.673], [-3.296, 4.44, 7.673], [-6.591, 1.903, 7.673], [-4.943, -0.317, 7.673], [-8.239, 4.122, 7.673], [-11.534, 1.586, 7.673], [-9.886, -0.634, 7.673], [-13.182, 3.805, 7.673], [-15.654, 3.647, 7.0], [-17.301, -1.11, 7.0], [-2.472, -0.159, 7.0], [-0.824, 4.598, 7.0], [-4.119, 2.061, 7.0], [-7.415, -0.476, 7.0], [-5.767, 4.281, 7.0], [-9.063, 1.744, 7.0], [-12.358, -0.793, 7.0], [-10.71, 3.964, 7.0], [-14.006, 1.427, 7.0]]}, "structure_after_dft": {"cell_A": [[0.0, 6.976, 0.0], [-18.125, -3.488, 0.0], [0.0, 0.0, 33.741]], "symbols": ["Se", "In", "Se", "In", "Se", "Se", "In", "Se", "In", "Se", "Se", "In", "Se", "In", "Se", "Se", "In", "Se", "In", "Se", "Se", "In", "Se", "In", "Se", "Se", "In", "Se", "In", "Se", "Se", "In", "Se", "In", "Se", "Se", "In", "Se", "In", "Se", "Se", "In", "Se", "In", "Se", "Ru", "Ru", "Ru", "Ru", "Ru", "Ru", "Ru", "Ru", "Ru", "Ru", "Ru", "Ru", "Ru", "Ru", "Ru", "Ru", "Ru", "Ru", "Ru", "Ru", "Ru", "Ru", "Ru", "Ru", "Ru", "Ru", "Ru", "Ru", "Ru", "Ru", "Ru", "Ru", "Ru", "Ru", "Ru", "Ru", "Ru", "Ru", "Ru", "Ru", "Ru", "Ru", "Ru", "Ru", "Ru", "Ru", "Ru", "Ru", "Ru", "Ru", "Ru", "Ru", "Ru", "Ru", "Ru", "Ru", "Ru", "Ru", "Ru", "Ru", "Ru", "Ru", "Ru", "Ru", "Ru", "Ru", "Ru", "Ru", "Ru", "Ru", "Ru", "Ru", "Ru", "Ru", "Ru", "Ru", "Ru", "Ru", "Ru", "Ru", "Ru", "Ru", "Ru", "Ru", "Ru", "Ru", "Ru", "Ru", "Ru", "Ru", "Ru", "Ru", "Ru", "Ru", "Ru", "Ru", "Ru", "Ru", "Ru", "Ru", "Ru", "Ru", "Ru", "Ru", "Ru", "Ru", "Ru", "Ru", "Ru", "Ru"], "positions_A": [[-23.664, 1.161, 26.582], [-23.488, 3.502, 25.388], [-24.278, 2.711, 23.079], [-22.287, 1.546, 21.242], [-23.191, -0.232, 18.386], [-19.358, 1.157, 26.298], [-19.558, 3.479, 25.032], [-20.113, 3.172, 22.558], [-17.954, 2.212, 21.162], [-19.563, 0.698, 18.569], [-21.393, 4.541, 26.596], [-21.594, 6.982, 25.556], [-22.453, 6.311, 23.243], [-20.452, 5.642, 20.863], [-21.223, 4.025, 18.372], [-15.356, 1.103, 25.988], [-15.382, 3.494, 24.912], [-15.82, 3.46, 22.39], [-14.011, 2.354, 20.557], [-16.116, 1.089, 19.359], [-17.428, 4.642, 26.1], [-17.476, 6.972, 24.874], [-18.038, 6.754, 22.391], [-16.104, 5.664, 20.616], [-18.089, 4.248, 19.397], [-11.187, 1.141, 25.576], [-11.216, 3.568, 24.602], [-11.791, 3.48, 22.096], [-9.775, 2.213, 20.739], [-11.909, 1.265, 19.282], [-13.263, 4.677, 25.888], [-13.333, 7.009, 24.649], [-13.91, 6.933, 22.172], [-11.843, 5.881, 20.701], [-13.865, 4.836, 19.068], [-7.456, 1.547, 25.76], [-6.802, 3.689, 24.131], [-7.529, 3.251, 21.528], [-5.747, 1.128, 20.795], [-8.493, 1.058, 18.451], [-9.074, 4.699, 25.454], [-9.014, 7.022, 24.279], [-9.502, 6.729, 21.764], [-6.678, 5.631, 18.87], [-10.17, 4.467, 18.588], [0.072, 0.061, 17.046], [-1.645, 2.229, 17.012], [-4.924, -0.293, 16.961], [-3.31, 4.41, 16.988], [-6.617, 1.87, 16.993], [-9.854, -0.598, 17.018], [-8.254, 4.177, 17.017], [-11.62, 1.547, 16.952], [-14.814, -0.988, 16.96], [-13.26, 3.792, 16.933], [-16.421, 1.23, 16.984], [-0.805, 4.624, 16.232], [-2.413, -0.178, 16.18], [-5.784, 4.295, 16.215], [-4.135, 2.07, 16.202], [-7.389, -0.504, 16.173], [-10.732, 3.974, 16.241], [-9.098, 1.778, 16.188], [-12.348, -0.789, 16.195], [-15.684, 3.633, 16.205], [-14.015, 1.427, 16.201], [-17.284, -1.112, 16.202], [-17.301, 2.378, 14.693], [-0.824, 1.11, 14.693], [-4.119, 5.549, 14.693], [-2.472, 3.33, 14.693], [-5.767, 0.793, 14.693], [-9.063, 5.232, 14.693], [-7.415, 3.012, 14.693], [-10.71, 0.476, 14.693], [-14.006, -2.061, 14.693], [-12.358, 2.695, 14.693], [-15.654, 0.159, 14.693], [-18.125, 0.0, 13.928], [-1.648, 5.708, 13.928], [-4.943, 3.171, 13.928], [-3.296, 0.951, 13.928], [-6.591, 5.391, 13.928], [-9.886, 2.854, 13.928], [-8.239, 0.634, 13.928], [-11.534, -1.903, 13.928], [-14.83, 2.537, 13.928], [-13.182, 0.317, 13.928], [-16.478, -2.22, 13.928], [-16.478, 1.268, 12.348], [-18.125, 3.488, 12.348], [-3.296, 4.44, 12.348], [-1.648, 2.22, 12.348], [-4.943, -0.317, 12.348], [-8.239, 4.122, 12.348], [-6.591, 1.903, 12.348], [-9.886, -0.634, 12.348], [-13.182, 3.805, 12.348], [-11.534, 1.586, 12.348], [-14.83, -0.951, 12.348], [-17.301, -1.11, 11.58], [-0.824, 4.598, 11.58], [-4.119, 2.061, 11.58], [-2.472, -0.159, 11.58], [-5.767, 4.281, 11.58], [-9.063, 1.744, 11.58], [-7.415, -0.476, 11.58], [-10.71, 3.964, 11.58], [-14.006, 1.427, 11.58], [-12.358, -0.793, 11.58], [-15.654, 3.647, 11.58], [-15.654, 0.159, 10.0], [-17.301, 2.378, 10.0], [-2.472, 3.33, 10.0], [-0.824, 1.11, 10.0], [-4.119, 5.549, 10.0], [-7.415, 3.012, 10.0], [-5.767, 0.793, 10.0], [-9.063, 5.232, 10.0], [-12.358, 2.695, 10.0], [-10.71, 0.476, 10.0], [-14.006, -2.061, 10.0], [-16.478, -2.22, 9.231], [-18.125, 0.0, 9.231], [-3.296, 0.951, 9.231], [-1.648, 5.708, 9.231], [-4.943, 3.171, 9.231], [-8.239, 0.634, 9.231], [-6.591, 5.391, 9.231], [-9.886, 2.854, 9.231], [-13.182, 0.317, 9.231], [-11.534, -1.903, 9.231], [-14.83, 2.537, 9.231], [-14.83, -0.951, 7.695], [-16.478, 1.268, 7.695], [-1.648, 2.22, 7.695], [-18.125, 3.488, 7.695], [-3.296, 4.44, 7.695], [-6.591, 1.903, 7.695], [-4.943, -0.317, 7.695], [-8.239, 4.122, 7.695], [-11.534, 1.586, 7.695], [-9.886, -0.634, 7.695], [-13.182, 3.805, 7.695], [-15.654, 3.647, 6.992], [-17.301, -1.11, 6.992], [-2.472, -0.159, 6.992], [-0.824, 4.598, 6.992], [-4.119, 2.061, 6.992], [-7.415, -0.476, 6.992], [-5.767, 4.281, 6.992], [-9.063, 1.744, 6.992], [-12.358, -0.793, 6.992], [-10.71, 3.964, 6.992], [-14.006, 1.427, 6.992]]}}], "notes_on_the_results": {"notes": ["in the first cell, the atoms of the sheet's lowest plane differ in height by 1.0 Å, so the barriers are means over unlike places", "in the second cell, the atoms of the sheet's lowest plane differ in height by 1.0 Å, so the barriers are means over unlike places", "the sheet is polar, so its ionisation energy and affinity are those of the side that faces the contact; on the free sheet's far side the vacuum level differs from that side's by −1.36 eV, in r²SCAN", "in the slab's own method the sheet's conduction edge lies at −0.16 eV from the Fermi level, so with 0.1 eV of smearing electrons enter that band and hold the Fermi level there; the electron barrier uses HSE06's edge with its spin–orbit shift, which lies at +0.13 eV from that one", "a bond in the sheet has changed by over 10%, so the barriers only say where the free sheet's edges would lie"]}, "run_times": ["starting structure from the learned potential PET-MAD, 2 runs (133 to 155 atoms): 210 to 229 s each on 16 vCPUs (AMD EPYC).", "r²SCAN+rVV10 relaxation in our DFT code, 2 runs (133 to 155 atoms): 597 to 3,015 s each on 60 vCPUs (AMD EPYC).", "r²SCAN+rVV10 single point in our DFT code, 2 runs (133 to 155 atoms): 186 to 302 s each on 60 vCPUs (AMD EPYC).", "r²SCAN+rVV10 single points on the whole and its two parts in our DFT code, 2 runs (133 to 155 atoms): 439 to 566 s each on 60 vCPUs (AMD EPYC)."]}